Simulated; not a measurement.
{"subject": "Segregation of S in place of Co to the coincidence interface of Si-terminated CoSi2(111) with Ti(0001)", "series": ["Guests in place of Co at the coincidence interface of Si-terminated CoSi2(111) with Ti(0001), in which the guest changes", "S in place of Co at the interfaces of CoSi2 (fluorite), in which the other material or the faces that meet changes"], "method": "Plane-wave PAW r²SCAN, at a cutoff of 510 eV, with no spin–orbit coupling, zero-point energy or entropy. The periodic cell has 153 sites and one guest for every 0.86 nm² of the interface, 9.9 Å from its images. Its size is fixed, and its second interface, whose atoms are held, is 15.2 Å away across the CoSi2. The learned potential PET-MAD proposed forms at the interface from 30 starts. r²SCAN relaxed 4 of those forms, mostly the likeliest to be lowest. The perfect crystal, in a cell of 96 sites, was searched likewise. Throughout, the perfect crystal included, the guest replaces one Co atom. It may prefer another sort of site, which isn't compared here. A guest beside a vacancy wasn't tried, and a large one may lie lower there. Nor was it tried on the sites of the Ti or inside that, where it may lie lower. Relaxations ran to 0.015 eV/Å, looser than the program's default, on 4 k-points with a Gaussian smearing of 0.25 eV. Each energy is a single point on 30 k-points, at a smearing of 0.15 eV, with a search for lower electronic states, extrapolated to no smearing. In those the program solves a few k-points and interpolates to the rest, which isn't its default, and the search's trials take a coarser mesh. The other cells' meshes are about as dense. The other methods are such single points on r²SCAN's lowest structures, scaled to their own volume of CoSi2: PBEsol (390 eV, lengths × 0.9993) and RPBE (390 eV, lengths × 1.0144). Neighbours are an element's atoms up to 1.25 times as far as its nearest. A Bader charge is left out where the program warned that the basins are ill-defined. A segregation energy is a form's energy less that of the guest's lowest form in the perfect crystal, so a negative one means that the interface binds it. The perfect crystal's lowest form was also relaxed in r²SCAN in a cell of 324 sites. That changes its lowest energy by -0.10 eV in r²SCAN, and the segregation energies count from there. PBEsol and RPBE take r²SCAN's change. Whether the guest would dissolve or precipitate isn't tested.", "known_errors": "In our tests on 6 cases at interfaces, twice the area moved the lowest segregation energy by 0.04 eV on average (8% of the mean size, and at most 0.11 eV), and the change in the work of separation by 0.07 eV on average (8% of the mean size, and at most 0.18 eV). Harder searches on other potentials found a form over 0.05 eV lower, in the bulk or at the interface, in none of 20 random cases, and on the faces in 4 of 20. None of those tests had a compound wire or SiO2. ", "lab_check": "Too few measurements could be compared to pass or fail our segregation energies at interfaces. Against the only one, a loosely measured enthalpy at Al's interface with Al₂O₃, r²SCAN bound the guest too weakly, by 57% of the measured size.", "clean_interface": {"method": "r²SCAN", "surface_cells_of_wire_and_partner": [7, 12], "angle_between_their_shortest_lattice_vectors_deg": 10.9, "wire_strain_percent": 0, "partner_principal_strains_percent": [-2.2, -2.2], "wire_thickness_A": 15.2, "partner_thickness_A": 9.3, "wire_atoms_in_a_full_layer": 21, "wire_atoms_added_at_the_interface": 0, "wires_outer_layers": [{"atoms": 21, "spacing_from_the_partners_first_layer_A": 2.54}], "pairs_across_the_interface": {"Co-Ti": {"shortest_A": 2.64, "within_3.43_A": {"pairs_per_nm2": 22.2, "mean_A": 2.83}}, "Si-Ti": {"shortest_A": 2.46, "within_3.25_A": {"pairs_per_nm2": 37.4, "mean_A": 2.69}}}, "a_layer_of_the_wire": "It has 3 planes, over which its values are means. The outermost plane is 1.81 Å from the partner's first layer.", "work_of_separation_J_m2": 4.07, "work_of_parting_one_layer_within_the_wire_J_m2": 3.36, "partner": "Every layer of it has distorted, by 0.51 to 0.93 Å.", "doubts": ["Some of these results are doubtful; see the notes after them."], "found_by": "learned potentials' searches over translations and the number of the wire's formula units, with the lowest forms relaxed in r²SCAN. The orientation and termination were chosen, and the interface was kept sharp.", "notes_on_the_results": {"doubts": ["It has an electronic state 0.18 eV a cell below the one in which it was relaxed."]}}, "doubts": ["Some of these results are doubtful; see the notes after them."], "in_the_perfect_crystal": [{"form": "in place of Co", "r²SCAN": {"site_without_the_guest": {"neighbours": "8 Si at a mean 2.30 Å", "Voronoi_volume_A3": 10.6}, "guest_to_neighbours_A": {"Si": [2.51, 2.51, 2.51, 2.51, 2.51, 2.51, 2.51, 2.51]}, "guest_Voronoi_volume_A3": 13.7, "largest_move_of_the_host_A": 0.21, "guest_Bader_charge_e": -1.42, "guest_Hirshfeld_moment_muB": 0.0}, "PBEsol": {"guest_Hirshfeld_moment_muB": 0.0}, "RPBE": {"guest_Hirshfeld_moment_muB": 0.0}}], "at_the_interface": [{"form": "in place of Co, 0.5 Å from the plane (the tightest site)", "such_places_per_nm2": 1.17, "note": "The guest or the wire has displaced an atom of the other material, so the interface is no longer sharp.", "r²SCAN": {"site_without_the_guest": {"neighbours": "7 Si at a mean 2.28 Å and 1 Ti at a mean 2.64 Å", "Voronoi_volume_A3": 10.7}, "guest_off_that_site_A": 3.06, "guest_to_neighbours_A": {"Co": [2.1, 2.16], "Ti": [2.31, 2.36, 2.45, 2.45], "Si": [2.55, 3.04]}, "guest_Voronoi_volume_A3": 11.8, "largest_move_of_the_host_A": 3.07, "guest_Bader_charge_e": -1.26, "guest_Hirshfeld_moment_muB": 0.01, "segregation_energy_eV": -3.01}}, {"form": "in place of Co, 1.6 Å from the plane", "such_places_per_nm2": 3.5, "r²SCAN": {"site_without_the_guest": {"neighbours": "7 Si at a mean 2.31 Å and 3 Ti at a mean 2.87 Å", "Voronoi_volume_A3": 10.9}, "guest_to_neighbours_A": {"Ti": [2.38, 2.49, 2.57], "Si": [2.46, 2.51, 2.7, 2.71, 2.8, 2.86]}, "guest_Voronoi_volume_A3": 14.4, "largest_move_of_the_host_A": 1.02, "guest_Bader_charge_e": -1.25, "guest_Hirshfeld_moment_muB": 0.0}, "PBEsol": {"guest_Hirshfeld_moment_muB": 0.0}, "RPBE": {"guest_Hirshfeld_moment_muB": 0.0}}, {"form": "in place of Co, 1.5 Å from the plane (the roomiest site)", "such_places_per_nm2": 3.5, "r²SCAN": {"site_without_the_guest": {"neighbours": "7 Si at a mean 2.33 Å and 3 Ti at a mean 2.81 Å", "Voronoi_volume_A3": 11.0}, "guest_off_that_site_A": 0.39, "guest_to_neighbours_A": {"Si": [2.29, 2.66, 2.68, 2.68, 2.79], "Ti": [2.37, 2.55, 2.57]}, "guest_Voronoi_volume_A3": 14.1, "largest_move_of_the_host_A": 0.7, "guest_Hirshfeld_moment_muB": 0.0, "segregation_energy_eV": 0.16}}, {"form": "in place of Co, 1.7 Å from the plane (the tightest site)", "such_places_per_nm2": 1.17, "r²SCAN": {"site_without_the_guest": {"neighbours": "7 Si at a mean 2.28 Å and 1 Ti at a mean 2.64 Å", "Voronoi_volume_A3": 10.7}, "guest_to_neighbours_A": {"Si": [2.33, 2.37, 2.38, 2.46, 2.51, 2.53, 2.54], "Ti": [2.6]}, "guest_Voronoi_volume_A3": 12.9, "largest_move_of_the_host_A": 0.62, "guest_Bader_charge_e": -1.59, "guest_Hirshfeld_moment_muB": 0.0, "segregation_energy_eV": 0.4}}], "cohesion": {"method": "The cell is parted between its two materials by 13 Å of vacuum, with a dipole correction, and relaxed. The change in the work of separation is the guest's energy on the faces less that in its lowest form at the interface (Rice and Wang's measure), so a positive one strengthens it and a negative one embrittles it. This is ideal brittle parting, with no plasticity, and it matters only as far as the guest gathers there. r²SCAN relaxed 3 of the potential's forms on the faces. The two materials stay joined at the cell's second interface.", "lab_check": "This sort missed its lab check, of the sign of a guest's effect on adhesion. With the guest in the lowest form that counted on either face, r²SCAN (in some cases r²SCAN+rVV10) had the right sign in 12 of 13 cases where it lowers a measured adhesion, and in 6 of 11 where it raises one (3 of 11 before we found values on oxides' faces unsound, and stopped counting them). With the guest kept on the wire's face those were 9 of 13 and 9 of 11. Most of the measurements are loose, and a bare face can be far more reactive than a real one.", "doubts": ["Some of these results are doubtful; see the notes after them."], "with_the_guest_on_the_face_of_the_wire": {"form": "1.2 Å beyond the outermost plane of the face of CoSi2, with one Co site left empty 1.8 Å away", "r²SCAN": {"site_without_the_guest": {"neighbours": "7 Si at a mean 2.29 Å"}, "guest_off_that_site_A": 1.82, "guest_to_neighbours_A": {"Si": [2.35, 2.35, 2.36]}, "largest_move_of_the_host_A": 0.11, "guest_Bader_charge_e": -1.19, "guest_Hirshfeld_moment_muB": 0.0, "change_in_work_function_eV": -0.08, "segregation_energy_eV": -2.22}, "PBEsol": {"guest_Hirshfeld_moment_muB": 0.0}, "RPBE": {"guest_Hirshfeld_moment_muB": 0.0}, "change_in_work_of_separation_eV_per_guest": {"r²SCAN": -2.28, "PBEsol": -1.9, "RPBE": -1.95}, "at_this_coverage": {"r²SCAN": {"J_m2": -0.43, "percent_of_the_clean_work": -10.5}}, "agreement": "The methods agree on the sign. In r²SCAN, PBEsol and RPBE it lowers the work of this parting, which isn't the easiest. They span 0.38 eV, or 17% of the largest."}, "with_the_guest_on_the_face_of_the_other_material": {"form": "1.6 Å beyond the outermost plane of the face of Ti, with one Co site left empty on the other face", "r²SCAN": {"site_without_the_guest": {"neighbours": "7 Si at a mean 2.29 Å"}, "guest_to_neighbours_A": {"Ti": [2.37, 2.39, 2.68, 2.7]}, "largest_move_of_the_host_A": 0.36, "guest_Hirshfeld_moment_muB": 0.09, "change_in_work_function_eV": 0.22, "segregation_energy_eV": -4.05}, "PBEsol": {"guest_Hirshfeld_moment_muB": 0.01}, "RPBE": {"guest_Hirshfeld_moment_muB": 0.05}, "change_in_work_of_separation_eV_per_guest": {"r²SCAN": -4.11, "PBEsol": -3.6, "RPBE": -3.64}, "at_this_coverage": {"r²SCAN": {"J_m2": -0.77, "percent_of_the_clean_work": -18.9}}, "agreement": "The methods agree on the sign. In r²SCAN, PBEsol and RPBE it lowers the work of separation of the interface. They span 0.51 eV, or 12% of the largest."}, "notes_on_the_results": {"doubts": ["In r²SCAN, PBEsol and RPBE, on the faces, the cell without the guest is magnetic, and the guest can change its moments.", "The clean CoSi2 parts more easily within itself, so this isn't where the joint would break, and its own atoms may also gain by staying on the other face."]}}, "structure": {"about": "The lowest form at the interface, relaxed in r²SCAN, in Å, from the guest outwards. The interface is normal to z.", "cell": [[9.396, 3.255, 0.0], [-7.517, 6.51, 0.0], [0.0, 0.0, 24.549]], "atoms": "S 0.00 0.00 0.00; Ti 1.84 0.83 1.27; Si -1.85 1.28 -1.00; Ti 0.11 -2.04 1.42; Si 0.12 -2.23 -1.15; Ti -0.71 0.22 2.46; Si -2.32 -1.17 0.76; Si 2.12 1.20 -1.17; Si 0.13 0.08 -2.80; Si 0.05 2.55 1.29; Si 2.61 -1.55 0.98; Co -1.69 -3.15 -0.15; Co -3.67 0.12 -0.39; Co 1.85 3.22 -0.16; Co 1.95 -3.22 -0.32; Co -1.70 3.38 -0.03; Ti 1.79 -0.75 3.32; Co 3.84 0.03 -0.20; Co -1.71 1.19 -3.26; Co 0.12 -2.06 -3.33; Co 2.00 1.15 -3.33; Ti -2.19 2.38 2.50; Si -3.66 -2.11 -1.10; Si -3.71 2.27 0.44; Si -1.77 -3.17 -2.52; Si 0.26 -4.41 0.48; Ti -3.81 0.16 2.32; Si -3.64 0.09 -2.64; Si -1.73 3.37 -2.47; Si 3.90 2.30 0.40; Si 0.10 4.45 -1.01; Si 3.92 -2.14 -1.06; Si -1.79 -0.99 -4.11; Si 2.02 -3.20 -2.60; Ti -2.62 -2.54 2.81; Si 1.97 3.34 -2.54; Si 3.90 0.04 -2.56; Si 0.14 2.30 -4.10; Si 2.04 -1.04 -4.12; Ti 0.11 2.65 4.04; Ti 2.61 3.39 2.41; Ti -0.62 -2.11 4.40; Ti 2.21 -3.70 2.51; Ti 4.25 0.95 2.54; Ti -1.92 0.39 4.73; Co -3.63 -2.10 -3.33; Ti 4.61 -1.70 2.53; Co 0.11 4.44 -3.29; Co 3.90 -2.12 -3.32; Ti 0.91 -0.18 5.57; Ti 2.61 1.91 4.69; Si -5.58 1.13 -1.09; Si 5.79 -0.80 0.48; Si 0.11 -4.24 -4.09; Si -3.63 2.23 -4.09; Si -1.75 1.18 -5.60; Si 0.13 -2.08 -5.63; Si 3.88 2.23 -4.12; Si 2.02 1.17 -5.63; Ti 1.87 -2.71 5.16; Ti 3.83 -0.42 5.05; Ti -4.04 -1.42 4.89; Co -5.55 1.14 -3.35; Ti -3.20 3.28 4.78; Co -1.76 -0.99 -6.38; Co 0.13 2.26 -6.37; Co 2.02 -1.01 -6.39; Ti -4.84 1.14 4.64; Si -3.64 -2.09 -5.64; Si 0.13 0.09 -7.13; Si 5.76 -1.01 -4.10; Si 0.12 4.43 -5.61; Si 3.90 -2.10 -5.62; Ti -1.69 2.25 6.72; Ti 0.98 1.72 7.15; Ti -0.93 -0.48 7.36; Ti -2.48 -2.72 6.63; Co 0.12 -4.25 -6.37; Co -3.63 2.24 -6.38; Ti 0.18 -3.26 7.06; Co 3.89 2.25 -6.40; Ti -3.58 0.24 6.99; Ti 6.38 -1.38 4.59; Si -5.52 1.16 -5.64; Si -1.76 -3.16 -7.14; Si -3.63 0.08 -7.18; Si 2.01 -3.18 -7.13; Si -1.75 3.34 -7.13; Ti 7.70 -1.64 2.01; Si 3.89 0.08 -7.13; Ti 0.15 4.34 6.87; Si 2.01 3.35 -7.14; Ti 3.84 1.13 7.36; Ti 2.02 -1.00 8.11; Co 5.77 -1.00 -6.38; Ti 4.92 -1.44 7.18; Si -1.76 -0.99 -8.68; Si 0.13 2.27 -8.66; Si 2.01 -1.00 -8.67; Ti -7.73 1.70 4.49; Ti -4.58 2.76 7.40; Ti -6.37 0.49 6.82; Co 0.13 0.11 -9.41; Ti -0.58 2.98 9.14; Si 0.12 -4.26 -8.66; Ti -2.39 1.01 9.29; Si -3.63 2.25 -8.67; Si 3.89 2.26 -8.68; Ti -0.62 -2.30 9.49; Ti 2.19 1.94 9.49; Ti -3.45 -1.44 9.29; Ti 0.21 0.13 10.09; Co -1.75 -3.17 -9.43; Co 1.99 -3.19 -9.41; Co -1.75 3.34 -9.43; Co -3.63 0.09 -9.50; Co 3.91 0.08 -9.42; Co 2.00 3.35 -9.43; Si 0.12 -2.06 -10.17; Si -1.74 1.18 -10.22; Si 2.03 1.18 -10.17; Si 5.78 -1.01 -8.66; Ti -5.05 0.71 9.29; Ti 1.94 -3.11 10.09; Ti 4.46 -2.61 9.49; Ti 3.88 0.01 10.09; Si -3.62 -2.09 -10.22; Si 3.88 -2.10 -10.18; Si 0.13 4.43 -10.22; Ti 6.74 -0.74 9.14; Si -1.82 -0.94 11.37; Si 0.15 0.15 -11.64; Si 0.28 2.30 11.43; Si 2.01 -0.99 11.46; Si -5.52 1.17 -10.23; Ti -7.65 1.30 9.14; Si -3.64 2.18 11.37; Co -1.68 1.24 11.95; Si 0.02 -4.13 11.43; Si -1.75 -3.15 -11.67; Co 0.10 -1.98 12.06; Si 1.95 -3.17 -11.64; Si -1.76 3.34 -11.67; Si 3.93 0.04 -11.64; Si -3.63 0.09 -11.74; Co 2.11 1.15 12.06; Si 2.02 3.34 -11.67; Si -5.43 -0.96 11.37; Co -3.61 -2.17 11.95; Co 0.13 4.43 11.97; Co 3.81 -2.15 12.06; Si 5.72 -1.14 11.43; Co -5.60 1.21 11.95"}, "notes_on_the_results": {"doubts": ["A form at the interface that relaxed about 3.1 eV lower isn't counted, since in it the materials mixed.", "A form that counts at the interface moves three or more of the host's atoms by over 0.6 Å in this narrow cell, so its energy may depend on the coverage. ", "In r²SCAN, at the interface, the cell without the guest is magnetic, which may be an artefact."]}, "run_times": ["relaxations with the learned potential PET-MAD, which propose the guest's sites, 3 runs (96 to 153 atoms): 84 to 384 s each on 16 vCPUs (AMD EPYC).", "r²SCAN relaxation, 12 runs (96 to 153 atoms): 70 to 1,074 s each on 8 vCPUs (AMD EPYC, Intel Xeon).", "r²SCAN single point, with a search for lower electronic states, in the DFT code, 4 runs (96 atoms): 340 to 477 s each on 8 vCPUs (AMD EPYC).", "PBEsol stresses of the perfect crystal, for its lattice, in the DFT code (3 atoms): 6 s on 16 vCPUs (AMD EPYC).", "PBEsol single point, with a search for lower electronic states, in the DFT code, 2 runs (96 atoms): 176 to 187 s each on 8 vCPUs (AMD EPYC).", "RPBE stresses of the perfect crystal, for its lattice, in the DFT code (3 atoms): 6 s on 16 vCPUs (AMD EPYC).", "RPBE single point, with a search for lower electronic states, in the DFT code, 2 runs (96 atoms): 163 to 268 s each on 8 vCPUs (AMD EPYC).", "r²SCAN single point, with a search for lower electronic states, in the DFT code (153 atoms): 7,226 s on 16 vCPUs (AMD EPYC).", "r²SCAN single point, with a search for lower electronic states, in the DFT code, 8 runs (153 to 324 atoms): 63 to 189 s each on one H100.", "r²SCAN single point, with a search for lower electronic states, in the DFT code, 2 runs (153 atoms): 63 to 78 s each on one H200.", "PBEsol single point, with a search for lower electronic states, in the DFT code, 3 runs (153 atoms): 26 to 47 s each on one H100.", "PBEsol single point, with a search for lower electronic states, in the DFT code, 2 runs (153 atoms): 17 to 31 s each on one H200.", "RPBE single point, with a search for lower electronic states, in the DFT code, 3 runs (153 atoms): 39 to 53 s each on one H100.", "RPBE single point, with a search for lower electronic states, in the DFT code, 2 runs (153 atoms): 24 to 29 s each on one H200.", "r²SCAN relaxation (153 atoms): 25 s on one H200.", "r²SCAN relaxation, 5 runs (153 to 324 atoms): 15 to 42 s each on one H100."]}